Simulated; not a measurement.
{"formula": "La4ZnTe3", "space_group": "Cmmm", "property": "Bader charges", "method": {"name": "r²SCAN+rVV10, with Bader's analysis of the density", "program": "our DFT code", "known_error": "In our tests on over 100 crystals, our DFT code's and VASP's mean charges of an element differed by 0.01 e in the median, and by about 0.3 e at most, in perchlorates, where our DFT code's match a calculation with all the electrons."}, "notes": ["Sites are numbered by element in the order of the structure's list, and are given only where an element's atoms differ by 0.05 e or more.", "A Bader charge is not an oxidation state: in a salt it's usually smaller, and in an alloy it also counts how the atoms share the space.", "Our own script averages the atoms' charges, and gives any maximum of the density on a bond between two like atoms of a non-metal or metalloid to those atoms.", "Electrons between the atoms, as in an electride, count as an atom's unless the density has a maximum there.", "The values leave out spin–orbit coupling."], "values": {"mean_charges_e": {"La": 1.46, "Zn": -1.61, "Te": -1.41}, "charges_of_unlike_sites_e": {"La1": 1.43, "La2": 1.48, "Te1": -1.35, "Te2": -1.44}, "mean_basin_volumes_Å3": {"La": 25.4, "Zn": 36.2, "Te": 42.2}}, "structure": {"cell": {"a": 9.316, "b": 12.858, "c": 4.414}, "sites": [["La", "4g", 0.2628, 0, 0], ["La", "4j", 0, 0.2569, 0.5], ["Zn", "2c", 0.5, 0, 0.5], ["Te", "2d", 0, 0, 0.5], ["Te", "4e", 0.25, 0.25, 0]], "relaxed_in": "r²SCAN+rVV10", "starting_structure": "a calculated one from the Alexandria database"}, "ground_state": {"method": "r²SCAN+rVV10", "program": "our DFT code", "energy_above_hull_meV_per_atom": 28, "magnetic_order": "none"}, "run_times": {"this_property": ["Our DFT code, r²SCAN+rVV10 single point with Bader charges (8 atoms, 336 k-points): 16 s on 16 vCPUs (AMD EPYC)."]}}